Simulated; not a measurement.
{"formula": "KZn2Cl5", "space_group": "P2_1/m", "property": "refractive index and optical absorption", "method": {"name": "r²SCAN+rVV10 by independent particles, moved to HSE06's gap, without excitons, local fields, phonons or spin–orbit coupling", "program": "dft", "known_error": "In our tests on 54 crystals with direct gaps over 1.2 eV, it missed the refractive index measured below the gap by 3% on average, while Abbe numbers were about a quarter too high, and absorption near the edge was often only half the measured."}, "notes": ["The onsets rest on HSE06's gap, which is too narrow in such halides, and leave out excitons, which lower a real edge and so take back part of that error. In our tests on five, that gap lay from 1.5 eV under the measured edge of absorption to 0.3 above it.", "The remaining notes are on the crystal's structure and ground state.", "The gap of a halide in r²SCAN+rVV10 is typically 25 to 35% too narrow, by our tests."], "values": {"refractive_index_at_long_wavelengths": 1.62, "electronic_permittivity": 2.64, "refractive_index_at_589_nm": 1.65, "refractive_index_at_589_nm_by_polarisation": {"at 41° from a": 1.63, "along b": 1.64, "at 38° from c": 1.67}, "birefringence_at_long_wavelengths": 0.037, "birefringence_at_589_nm": 0.04, "abbe_number": 44, "onset_of_direct_absorption_at_1_per_μm_eV": 5.8, "onset_above_band_gap_eV": 0.08, "onset_of_direct_absorption_at_10_per_μm_eV": 6.51, "direct_absorption_at_589_nm_per_μm": 0, "efficiency_of_an_ideal_solar_cell_0.5_μm_thick_by_direct_absorption_percent": 0.0}, "structure": {"cell": {"a": 6.206, "b": 10.357, "c": 7.252, "beta": 93.95}, "sites": [["K", "2e", 0.0001, 0.25, 0.1047], ["Zn", "4f", 0.4715, 0.0679, 0.6951], ["Cl", "2e", 0.679, 0.25, 0.7398], ["Cl", "4f", 0.2327, 0.0267, 0.8951], ["Cl", "4f", 0.29, 0.0828, 0.3999]], "relaxed_in": "r²SCAN+rVV10", "starting_structure": "a calculated one from the Alexandria database"}, "ground_state": {"method": "r²SCAN+rVV10", "program": "dft", "energy_above_hull_meV_per_atom": 36, "magnetic_order": "none"}, "notes_on_the_results": {"notes": ["Every transition is moved up by 0.90 eV, which makes the least direct gap 5.72 eV, as in HSE06. That is also its band gap.", "The transition across r²SCAN+rVV10's least direct gap, at Γ, is allowed: its Kane energy 2|p|²/m is 1.64 eV, as a mean over polarisations.", "Some polarisation reaches 1 per μm at 5.73 eV, and at 6.04 eV all of them do, a spread of 0.31 eV. The first polarisation lies at 34° from a and the last at 32° from c, 88° apart.", "Up to 13 eV, the mean ε₂, smoothed by 0.1 eV, has peaks of 2.0 at 7.6 eV, 4.0 at 9.8 eV and 3.9 at 10.5 eV."]}, "run_times": {"this_property": ["HSE06 single point with band energies (16 atoms, 12 k-points, bands at 6 k-points): 35 s on 16 vCPUs (Intel Xeon).", "r²SCAN+rVV10 single point with independent-particle optics (16 atoms, 36 k-points, 18-point k-mesh for the optics, 150 bands, k·p interpolation between the k-points): 1.8 min on 4 vCPUs (Intel Xeon).", "r²SCAN+rVV10 single point with independent-particle optics (16 atoms, 36 k-points, 1 k-point for the optics, 46 empty bands): 98 s on 4 vCPUs (Intel Xeon).", "Together these used 23 vCPU-minutes."]}}